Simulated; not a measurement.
{"formula": "AlAsO4", "space_group": "I-4", "property": "relaxed structure and formation energy", "method": {"name": "r²SCAN", "program": "dft", "known_error": "On oxides and halides in our tests, it missed measured formation enthalpies by 0.07 eV per atom and volumes by 1% on average. Its competing phases and elements may have used any of our builds. Put on one zero, their energies agreed within 0.13 meV per atom in nine of ten, but about one magnetic run in fifty ended in another state."}, "notes": ["A learned potential took the relaxation's first steps, and DFT finished it. No distortion of lower symmetry was looked for, except any that an order of spins or orbitals brings, so the crystal may be unstable against one.", "The hull is built from a list of measured and predicted phases of these elements, in the same method. Most of those were relaxed by a learned potential and then loosely by DFT, which in a few left the potential's cell as it was.", "The formation energy is relative to fcc Al, black As (not its usual form) and O₂ molecules.", "A real form can lie above another if it is made at high pressure or temperature. DFT can also misrank two forms, as r²SCAN puts rutile above anatase, and hcp Co above bcc.", "The gap in r²SCAN is typically 20 to 30% too narrow, by our tests."], "values": {"formation_energy_eV_per_atom": -2.162, "energy_above_hull_meV_per_atom": 13, "cohesive_energy_eV_per_atom": 5.13, "band_gap_eV": 5.37, "gap_is_direct": true, "least_direct_gap_eV": 5.37, "density_g_per_cm3": 2.82, "volume_Å3_per_atom": 16.3, "magnetic_order": "none", "dimensions_of_bonding": 3, "is_polar": false, "nearest_neighbours_Å": {"As–O": 1.67, "Al–O": 1.75}, "neighbours": {"Al": "4 O at 1.75 Å [AlO₄ tetrahedron, angles 107 to 114°]", "As": "4 O at 1.67 Å [AsO₄ tetrahedron]", "O": "1 As at 1.67 Å and 1 Al at 1.75 Å (As–O–Al 136°)"}, "lowest_mixture_of_other_formulas": [{"formula": "As2O5", "space_group": "P2_12_12_1", "share_of_atoms": 0.583, "formation_energy_eV_per_atom": -1.209, "structure_is_from": "the Materials Project"}, {"formula": "Al2O3", "space_group": "R-3c", "share_of_atoms": 0.417, "formation_energy_eV_per_atom": -3.308, "structure_is_from": "the Materials Project"}], "energy_above_that_mixture_meV_per_atom": -78}, "measured": ["Measured on AlAsO4 (P3121): density 3.25 g/cm³.", "Measured on AlAsO4 (P3121): formation enthalpy -2.4721 eV/atom (298.15 K).", "Measured on AlAsO4 (P3121): formation enthalpy -1431.1 kJ/mol (298.15 K).", "Measured on AlAsO4 (P3121): volume 13.63 Å³/atom (293 K, diffraction).", "Measured on AlAsO4 (P3121): volume 13.61 Å³/atom (173 K, diffraction).", "Measured on AlAsO4 (P3121): volume 13.66 Å³/atom (diffraction)."], "structure": {"cell": {"a": 5.088, "c": 7.556}, "sites": [["Al", "2a", 0, 0, 0], ["As", "2c", 0, 0.5, 0.25], ["O", "8g", 0.1268, 0.2587, 0.126]], "relaxed_in": "r²SCAN", "before_relaxation": {"source": "a calculated one from the Materials Project", "space_group": "I-4", "cell": {"a": 5.078, "c": 7.528}, "sites": [["Al", "2a", 0, 0, 0], ["As", "2c", 0, 0.5, 0.25], ["O", "8g", 0.1308, 0.2582, 0.1254]]}}, "notes_on_the_results": {"notes": ["Through its 4 O, Al shares corners with 4 As. Through its 4 O, As shares corners with 4 Al.", "The crystal lies 13 meV per atom above another structure of this formula, a measured one (COD 9008401) in space group P3_221. That structure has a formation energy of −2.175 eV per atom and 13.8 Å³ per atom, and is listed with 18 atoms in its primitive cell. On its own mesh of k-points, that structure's gap is 5.0 eV in r²SCAN.", "The relaxed crystal is itself among the listed phases, one from the Materials Project, and the Materials Project or the COD lists a sample in its space group.", "No moments survive from a start with parallel spins.", "The band gap is direct, at Γ."]}, "run_times": {"relaxation_and_ground_state": ["r²SCAN single point, 2 runs (6 atoms): 7 s (5×5×5 k-mesh, spin-polarised) and 8 s (432 k-points) on 4 vCPUs (AMD EPYC).", "r²SCAN relaxation (6 atoms, 5×5×5 k-mesh, 6 steps): 7 s on 4 vCPUs (AMD EPYC).", "r²SCAN single point with band energies, 2 runs (6 atoms, 5×5×5 k-mesh): 5 s (bands at 3 k-points) and 9 s (bands at 78 k-points) on 4 vCPUs (AMD EPYC).", "Together these used 2.4 vCPU-minutes."]}}